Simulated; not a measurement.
{"subject": "2H-MoTe₂ with Nb on 2% of the Mo sites (2.6×10²⁰ cm⁻³)", "series": ["Dopants on 2% of the Mo sites of 2H-MoTe₂ (2.6×10²⁰ cm⁻³)", "Nb on Mo in 2H-MoTe₂"], "host": {"name": "2H-MoTe₂", "space_group": "P6_3/mmc", "conventional_vectors_ang": {"a": [3.542, 0.0, 0.0], "b": [-1.771, 3.068, 0.0], "c": [0.0, 0.0, 14.181]}, "about": "Its lattice was relaxed beforehand in our DFT code, with r²SCAN+rVV10. It's the bulk layered crystal, and not a monolayer. Where the cell has several layers, only one holds a dopant.", "conduction_edge_at": "0.58 of the way from Γ to K", "valence_edge_at": "Γ"}, "cell": {"about": "One neutral dopant in a periodic cell with the undoped lattice, so the dopants form an ordered array, all of them substitutional, with no pairs, clusters or compensating defects. It doesn't show whether so much can be dissolved, or how much of it would be active in a real sample. In particular, one neutral dopant can't form a negative DX centre by taking another's electron.", "formula": "Mo49Te100Nb", "nearest_dopants_apart_ang": 14.2, "vectors_ang": [[0.0, 0.0, -14.181], [8.856, -15.338, 0.0], [-8.856, -15.338, 0.0]]}, "structure": {"method": "r²SCAN+rVV10 in VASP 6.6.1 (our patched build), on a k-mesh of 3×3×3, through Γ, with our own optimiser. PBEsol first relaxed 6 starts with no symmetry in a cell of 72 atoms: the dopant on its site, with its neighbours moved out or in, with a bond broken in either of two ways, and shaken. r²SCAN+rVV10 then relaxed the lowest few there, each with the symmetry that it nearly had, and the best once more with no symmetry and a bond stretched. The lowest, and up to three others that might be lower at this concentration, were then relaxed in this cell. A form with less symmetry is taken only if it's lower by about 0.03 eV. In r²SCAN+rVV10, a dopant whose valence differs from the replaced atom's began with a moment, and unless one is given lost it, or was lower without it. A hybrid's own relaxation, which wasn't run, might trap a carrier that this leaves free.", "site": "Mo site, beside 6 Te", "point_group": "-6m2", "keeps_the_site's_symmetry": true, "dopant's_move_ang": 0.0, "bonds_ang": ["Te 2.768", "Te 2.768", "Te 2.768", "Te 2.768", "Te 2.768", "Te 2.768"], "the_replaced_atom's_bonds_ang": ["Te 2.722", "Te 2.722", "Te 2.722", "Te 2.722", "Te 2.722", "Te 2.722"], "atoms_near_the_dopant_ang": ["Nb 0.000 0.000 0.000", "Te 0.000 2.087 1.818", "Te 0.000 2.087 -1.818", "Te -1.807 -1.043 1.818", "Te -1.807 -1.043 -1.818", "Te 1.807 -1.044 1.818", "Te 1.807 -1.044 -1.818", "Mo -1.794 -3.083 0.000", "Mo 1.773 3.095 0.000", "Mo 1.794 -3.083 0.000", "Mo 3.567 -0.012 0.000", "Mo -1.773 3.095 0.000", "Mo -3.567 -0.013 0.000"]}, "lattice_strain": {"no_result": "It's left out, as this cell's k-mesh is too coarse. "}, "bands": {"method": "Each method is a self-consistent run in VASP 6.6.1 (our patched build) on the structure above, with a Gaussian smearing of 0.08 eV and no spin–orbit coupling. Our own script unfolds its orbitals by projecting them on the host's Bloch states. A doped cell's band edge is where most of the weight of the host's edge state has gone, so the dopant's own states may lie in the gap beyond it. Where the dopant splits degenerate states, an edge or valley is the mean of those that fold onto one k-point of the cell. Changes are from the same cell with no dopant, and an edge's own shift is against the mean potential at the cores of the host's atoms beyond the dopant's neighbours. A share on an atom is that of the weight within all the atoms' spheres. Carriers count as free where over half of their orbital (or 35%, if that gives a whole number of them) lies on the host's few states nearest the edge, or nearly all on its nearest dozen, and the edge itself holds some. Two filled orbitals that share one such state evenly count as one. The plane waves reach 330 eV, with the PAW files Mo_sv, Nb_sv and Te_GW. The undoped host's Fermi surface for that many carriers comes from fine k-meshes of its primitive cell, in the same method, at 0 K, and gives the rigid bands' values. The unfolded band's shift and slope at 2 pairs of k-points then give the values with the dopant, and those with the same carriers in a uniform background in its place. Those points lie away from the array's Bragg planes, on HSE06's surface for the nearest of 0.5, 1, 2 or 3 carriers in the cell. An ordered array also slows an orbital just by mixing in the host's states that it folds nearby, as a random alloy wouldn't. So the slope is divided by that which the same mixture of up to 14 of the nearest would have in the rigid bands. The Fermi level and the edges keep the array's repulsion between those states, except among nearly level ones, whose mean is taken. The optical mass is ne²/ε₀ωp², with ωp unscreened, so a measured plasma edge lies lower by about √ε∞. It has no enhancement by phonons. None of these functionals has the carriers' dynamical screening, which narrows a real doped crystal's gap, and only the hybrid has part of their exchange. The absorption edge is the lowest vertical transition that the carriers don't block, whether or not it's allowed, with no excitons or band tails. The band that holds no carriers is taken to shift as its edge does. The array folds host states near the valence edge onto each other, and the dopant's self-consistent potential mixes them. The scattering potential is the root-mean-square matrix element between those that first become nearly level, about 0.10 eV from the edge and 1.08 Å⁻¹ apart, times the cell's volume. Where a second band is nearly level at the same wavevector, the mean includes the element with it too, which may be zero by symmetry. In the Born approximation the rate of scattering between them goes as its square. It isn't a mobility, and says nothing of scattering between other states. It's left out where the dopant mixes them strongly with further levels.", "known_error": "The masses missed our check against measured plasma energies: for 10 pairs of host and dopant, HSE06's median error was 32%, and the meta-GGAs' 19 to 34%. In HSE06, Mo in In₂O₃ got no mass, and counts as a miss. P in Ge was within 1%, Sn in In₂O₃ about 10% too light, C in GaAs 45% too heavy, and Nb in SrTiO₃ 65% too light. Two labs' masses for Al in ZnO themselves differ by a factor of 1.8. The rise of the absorption edge, or of the Fermi level over the valence edge, missed our check: for 10 donors in oxides and GaN, HSE06's was always above the measured one, by a median of 0.24 eV, or 82%, and the meta-GGAs' by 0.23 to 0.29 eV. It had the right order in 39 of the 41 pairs of one lab's samples that differ by over 0.05 eV. The gap's narrowing by carriers missed our check: for Si in β-Ga₂O₃ and Zn in GaAs, HSE06 gave only about 12% of that inferred from measurements, and the meta-GGAs about 5%. In our tests on F in ZnO and Al in Si, a cutoff of 620 eV with finer grids moved the meta-GGAs' change of gap, Fermi level and mass by at most 1%. For Al in 54 atoms of Si, a finer k-mesh moved HSE06's by 3%, 1% and under 1%. The array's shape matters. For 147 dopants in two shapes of cell, scaled to one concentration, r²SCAN's change of gap differed by a median of 0.012 eV (28% of it), and for one in ten by over 0.04 eV, or more than its own size. Between two shapes of cell, for 120 donors and acceptors in r²SCAN, the dopant's effect on the Fermi level differed by a median of 0.006 eV (2% of its depth), and for one in ten by over 0.04 eV (9%). Its effect on the mass differed by under 4% of the mass for nine in ten. ", "r²SCAN, a meta-GGA": {"k_mesh": "3×3×3, through Γ", "spin": "It was run without spin.", "outcome": "Each dopant gives 1 free hole to the host's valence band, or 2.6×10²⁰ cm⁻³.", "undoped_gap_eV": 0.879, "gap_change_eV": -0.015, "conduction_edge": {"shift_eV": 0.013, "weight_kept_percent": 99, "on_the_dopant_percent": 0.5}, "valence_edge": {"shift_eV": 0.028, "weight_kept_percent": 97, "on_the_dopant_percent": 2.2}, "next_valleys": [{"band": "conduction", "at": "K", "from_the_edge_when_undoped_eV": 0.138, "change_eV": 0.005}, {"band": "valence", "at": "K", "from_the_edge_when_undoped_eV": 0.071, "change_eV": -0.015}], "free_holes": {"with_the_dopant": {"fermi_level_below_the_valence_edge_eV": 0.084, "fermi_level_below_the_conduction_edge_eV": 0.948, "optical_mass_in_electron_masses": 1.36, "unscreened_plasma_energy_eV": 0.514}, "undoped_in_a_uniform_background": {"gap_change_eV": 0.003, "fermi_level_below_the_valence_edge_eV": 0.096, "optical_mass_in_electron_masses": 1.3, "unscreened_plasma_energy_eV": 0.525}, "undoped_with_rigid_bands": {"fermi_level_below_the_valence_edge_eV": 0.097, "optical_mass_in_electron_masses": 1.29, "optical_mass_by_axis": {"across c": 1.14, "along c": 1.77}, "unscreened_plasma_energy_eV": 0.526, "states_at_the_fermi_level_per_eV_cm3": 5.3e+21}, "rigid_bands'_change_with_spin_orbit_coupling": {"fermi_level's_depth_eV": -0.013, "optical_mass_percent": -10}}, "band_at_the_fermi_surface": {"slope_over_the_undoped_band's": 0.95, "at_each_pair_of_k_points": [0.95, 0.96], "with_only_the_seven_nearest_put_down_to_the_array": 0.94, "with_the_array's_own_slowing": 0.76, "weight_kept_percent": 83, "on_the_dopant_percent": 3.8, "mostly_in_its_shell": "d", "on_the_replaced_atom_when_undoped_percent": 1.4}, "scattering_potential_for_holes_eV_ang3": 23.0}, "TASK, a meta-GGA made for band gaps": {"k_mesh": "3×3×3, through Γ", "spin": "It was run without spin.", "outcome": "Each dopant gives 1 free hole to the host's valence band, or 2.6×10²⁰ cm⁻³.", "undoped_gap_eV": 1.086, "gap_change_eV": -0.021, "conduction_edge": {"shift_eV": 0.012, "weight_kept_percent": 99, "on_the_dopant_percent": 0.4}, "valence_edge": {"shift_eV": 0.033, "weight_kept_percent": 96, "on_the_dopant_percent": 2.5}, "next_valleys": [{"band": "conduction", "at": "K", "from_the_edge_when_undoped_eV": 0.026, "change_eV": 0.006}, {"band": "valence", "at": "K", "from_the_edge_when_undoped_eV": 0.038, "change_eV": -0.012}], "free_holes": {"with_the_dopant": {"fermi_level_below_the_valence_edge_eV": 0.077, "fermi_level_below_the_conduction_edge_eV": 1.142, "optical_mass_in_electron_masses": 1.15, "unscreened_plasma_energy_eV": 0.557}, "undoped_in_a_uniform_background": {"gap_change_eV": 0.002, "fermi_level_below_the_valence_edge_eV": 0.09, "absorption_edge's_rise_eV": 0.056, "optical_mass_in_electron_masses": 1.1, "unscreened_plasma_energy_eV": 0.571}, "undoped_with_rigid_bands": {"fermi_level_below_the_valence_edge_eV": 0.09, "absorption_edge's_rise_eV": 0.055, "optical_mass_in_electron_masses": 1.09, "optical_mass_by_axis": {"across c": 0.931, "along c": 1.68}, "unscreened_plasma_energy_eV": 0.572, "states_at_the_fermi_level_per_eV_cm3": 5.7e+21}}, "band_at_the_fermi_surface": {"slope_over_the_undoped_band's": 0.95, "at_each_pair_of_k_points": [0.95, 0.95], "with_only_the_seven_nearest_put_down_to_the_array": 0.93, "with_the_array's_own_slowing": 0.73, "weight_kept_percent": 79, "on_the_dopant_percent": 4.5, "mostly_in_its_shell": "d", "on_the_replaced_atom_when_undoped_percent": 1.4}, "scattering_potential_for_holes_eV_ang3": 27.0, "notes": ["It's given no absorption edge with the dopant, since the conduction band wasn't followed at that transition's k-point."]}, "LAK, a meta-GGA made for gaps and bonding": {"k_mesh": "3×3×3, through Γ", "spin": "It was run without spin.", "outcome": "Each dopant gives 1 free hole to the host's valence band, or 2.6×10²⁰ cm⁻³.", "undoped_gap_eV": 0.942, "gap_change_eV": -0.018, "conduction_edge": {"shift_eV": 0.013, "weight_kept_percent": 99, "on_the_dopant_percent": 0.5}, "valence_edge": {"shift_eV": 0.031, "weight_kept_percent": 96, "on_the_dopant_percent": 2.2}, "next_valleys": [{"band": "conduction", "at": "K", "from_the_edge_when_undoped_eV": 0.171, "change_eV": 0.005}, {"band": "valence", "at": "K", "from_the_edge_when_undoped_eV": 0.025, "change_eV": -0.008}], "free_holes": {"with_the_dopant": {"fermi_level_below_the_valence_edge_eV": 0.07, "fermi_level_below_the_conduction_edge_eV": 0.995, "optical_mass_in_electron_masses": 1.19, "unscreened_plasma_energy_eV": 0.549}, "undoped_in_a_uniform_background": {"gap_change_eV": 0.0, "fermi_level_below_the_valence_edge_eV": 0.081, "optical_mass_in_electron_masses": 1.14, "unscreened_plasma_energy_eV": 0.561}, "undoped_with_rigid_bands": {"fermi_level_below_the_valence_edge_eV": 0.081, "optical_mass_in_electron_masses": 1.13, "optical_mass_by_axis": {"across c": 0.969, "along c": 1.72}, "unscreened_plasma_energy_eV": 0.562, "states_at_the_fermi_level_per_eV_cm3": 5.9e+21}}, "band_at_the_fermi_surface": {"slope_over_the_undoped_band's": 0.96, "at_each_pair_of_k_points": [0.95, 0.96], "with_only_the_seven_nearest_put_down_to_the_array": 0.94, "with_the_array's_own_slowing": 0.74, "weight_kept_percent": 80, "on_the_dopant_percent": 4.0, "mostly_in_its_shell": "d", "on_the_replaced_atom_when_undoped_percent": 1.4}, "scattering_potential_for_holes_eV_ang3": 23.0}, "no_result": {"HSE06": "It wasn't run in this cell."}, "agreement": "The methods agree on the number of free carriers. At the undoped lattice the gap narrows in r²SCAN, TASK and LAK. Against the rigid bands', the optical mass changes by no more than 8% in r²SCAN, TASK and LAK."}, "run_times": ["PBEsol relaxation of a doped cell in VASP, 7 runs (72 atoms): 645 to 2,196 s each on 16 vCPUs (AMD EPYC, Intel Xeon).", "r²SCAN+rVV10 relaxation of a doped cell in VASP, 3 runs (72 to 150 atoms): 1,796 to 5,200 s each on 32 vCPUs (AMD EPYC).", "r²SCAN bands of the doped cell in VASP (150 atoms): 3,204 s on 32 vCPUs (AMD EPYC).", "r²SCAN bands of the undoped cell in VASP (150 atoms): 2,387 s on 32 vCPUs (AMD EPYC).", "r²SCAN bands of the undoped cell with carriers in a uniform background in VASP (150 atoms): 3,092 s on 32 vCPUs (AMD EPYC).", "TASK bands of the doped cell in VASP (150 atoms): 4,303 s on 32 vCPUs (AMD EPYC).", "TASK bands of the undoped cell in VASP (150 atoms): 3,473 s on 32 vCPUs (AMD EPYC).", "TASK bands of the undoped cell with carriers in a uniform background in VASP (150 atoms): 3,536 s on 32 vCPUs (AMD EPYC).", "LAK bands of the doped cell in VASP (150 atoms): 3,739 s on 32 vCPUs (Intel Xeon).", "LAK bands of the undoped cell in VASP (150 atoms): 2,995 s on 32 vCPUs (AMD EPYC).", "LAK bands of the undoped cell with carriers in a uniform background in VASP (150 atoms): 2,896 s on 32 vCPUs (Intel Xeon).", "r²SCAN+rVV10 stress of the doped cell in VASP (150 atoms): 6,176 s on 32 vCPUs (Intel Xeon).", "r²SCAN+rVV10 stress of the undoped cell in VASP (150 atoms): 5,541 s on 32 vCPUs (AMD EPYC)."]}